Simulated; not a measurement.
{"formula": "CoF3", "space_group": "C2/c", "property": "Raman spectrum", "method": {"name": "harmonic modes at Γ, from force constants by displacements in r²SCAN+U", "program": "The DFT code, with our own scripts for the modes and their symmetries", "known_error": "In our tests on 11 magnets with a gap, ten of them with a U, half of 62 measured Raman lines were met within 1.2%, and nine in ten within 3.8%."}, "notes": ["Only a few kinds of bond are examined in naming a mode's motion, so it may also stretch others.", "The magnetic order has less symmetry than the atoms, and the modes are averaged over its domains, so any splitting that it causes is left out.", "Scattering by magnons is left out.", "Wavevectors q are in the reciprocal axes of the conventional cell.", "The remaining notes are on the crystal's structure and ground state.", "In our tests on five chlorides and bromides, the gap in r²SCAN with a U was up to 1.5 eV too narrow. We have tested no fluoride, whose gap may be several eV too narrow.", "r²SCAN+U can choose the wrong magnetic order, or give one to a crystal that really has none.", "With a U, an order of the d orbitals can distort a crystal far more than it really does."], "caution": "Some of these results are doubtful; see the notes after them.", "structure": {"cell": {"a": 8.54, "b": 5.04, "c": 5.253, "beta": 121.89}, "sites": [["Co", "4c", 0.25, 0.25, 0], ["F", "4e", 0, 0.6311, 0.25], ["F", "8f", 0.1917, 0.0623, 0.243]], "relaxed_in": "r²SCAN+U (U = 2.3 eV on Co)", "starting_structure": "a measured one from the Crystallography Open Database"}, "values": {"lines_allowed_by_symmetry": 9, "strongest_line_cm-1": null, "strongest_line_percent_of_area": null, "strongest_line_efficiency_1e-9_per_cm_per_sr": null, "total_efficiency_1e-9_per_cm_per_sr": null, "lines": [{"frequency_cm-1": 120, "symmetry": "Bg", "kinetic_energy_and_motion": "F 100%"}, {"frequency_cm-1": 121, "symmetry": "Ag", "kinetic_energy_and_motion": "F 100%"}, {"frequency_cm-1": 204, "symmetry": "Bg", "kinetic_energy_and_motion": "F 100%; stretches Co–F"}, {"frequency_cm-1": 208, "symmetry": "Ag", "kinetic_energy_and_motion": "F 100%"}, {"frequency_cm-1": 281, "symmetry": "Bg", "kinetic_energy_and_motion": "F 100%"}, {"frequency_cm-1": 294, "symmetry": "Ag", "kinetic_energy_and_motion": "F 100%"}, {"frequency_cm-1": 333, "symmetry": "Bg", "kinetic_energy_and_motion": "F 100%"}, {"frequency_cm-1": 387, "symmetry": "Ag", "kinetic_energy_and_motion": "F 100%; stretches Co–F"}, {"frequency_cm-1": 623, "symmetry": "Bg", "kinetic_energy_and_motion": "F 100%; stretches Co–F"}], "optical_modes_by_where_symmetry_allows_them": {"Raman": "4Ag + 5Bg", "infrared": "6Au + 6Bu"}}, "ground_state": {"method": "r²SCAN+U", "program": "dft", "energy_above_hull_meV_per_atom": 0, "magnetic_order": "antiferromagnetic"}, "notes_on_the_results": {"notes": ["The lines' areas aren't calculated. The DFT code gives a magnet's only in a GGA, and in PBEsol without a U this one has no gap, or almost none.", "Its harmonic spectrum, by frozen waves, has a mode of 44i cm⁻¹ at q = (0, 1/2, 0), so the crystal may distort at 0 K, and all of this is for the undistorted structure.", "The remaining notes are on the crystal's structure and ground state.", "The crystal's relaxation began in space group R-3c with 8 atoms in the primitive cell, and didn't keep that symmetry."]}, "run_times": {"this_property": ["r²SCAN+U finite-difference Γ-point phonons with their ground state (8 atoms, 168 k-points, spin-polarised): 15 min on 16 vCPUs (Intel Xeon).", "PBEsol single point (8 atoms, 5×5×5 k-mesh, spin-polarised): 19 s on 4 vCPUs (Intel Xeon).", "Together these used 4.1 vCPU-hours."]}}